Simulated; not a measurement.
{"formula": "Li6H4O", "space_group": "Cmcm", "property": "relaxed structure and formation energy", "method": {"name": "r²SCAN", "program": "dft", "known_error": "On compounds other than oxides and halides in our tests, it missed measured formation enthalpies by 0.06 eV per atom and volumes by 1.6% on average. Its competing phases and elements may have used any of our builds. Put on one zero, their energies agreed within 0.13 meV per atom in nine of ten, but about one magnetic run in fifty ended in another state."}, "notes": ["A learned potential took the relaxation's first steps, and DFT finished it. No distortion of lower symmetry was looked for, except any that an order of spins or orbitals brings, so the crystal may be unstable against one.", "The hull is built from a list of measured and predicted phases of these elements, in the same method. Most of those were relaxed by a learned potential and then loosely by DFT, which in a few left the potential's cell as it was.", "The formation energy leaves out zero-point energy, which matters with so much hydrogen.", "A label such as Li1 counts that element's sites, in the structure's order.", "The formation energy is relative to bcc Li, O₂ molecules and H₂ molecules.", "Our list of phases has no other structure of this formula, so none was compared.", "The gap in r²SCAN is typically 20 to 30% too narrow, by our tests."], "structure": {"cell": {"a": 2.818, "b": 9.38, "c": 13.67}, "sites": [["Li", "4a", 0, 0, 0], ["Li", "4c", 0, 0.2062, 0.25], ["Li", "8f", 0, 0.2739, 0.5909], ["Li", "8f", 0, 0.4337, 0.1704], ["O", "4c", 0, 0.8365, 0.25], ["H", "8f", 0, 0.0944, 0.132], ["H", "8f", 0, 0.3622, 0.0429]], "relaxed_in": "r²SCAN", "before_relaxation": {"source": "a calculated one from the Alexandria database", "space_group": "Cmcm", "cell": {"a": 2.847, "b": 9.398, "c": 13.747}, "sites": [["Li", "4a", 0, 0, 0], ["Li", "4c", 0, 0.2027, 0.25], ["Li", "8f", 0, 0.2739, 0.5908], ["Li", "8f", 0, 0.4345, 0.1693], ["O", "4c", 0, 0.8357, 0.25], ["H", "8f", 0, 0.0931, 0.1315], ["H", "8f", 0, 0.362, 0.0422]]}}, "values": {"formation_energy_eV_per_atom": -0.826, "energy_above_hull_meV_per_atom": 55, "cohesive_energy_eV_per_atom": 2.79, "band_gap_eV": 4.29, "gap_is_direct": false, "least_direct_gap_eV": 4.3, "density_g_per_cm3": 1.13, "volume_Å3_per_atom": 8.21, "magnetic_order": "none", "dimensions_of_bonding": 3, "is_polar": false, "nearest_neighbours_Å": {"Li–O": 1.86, "Li–H": 1.87}, "neighbours": {"Li1": "6 H (4 at 2.00 and 2 at 2.01 Å) [LiH₆ octahedron]", "Li2": "2 O at 1.86 Å (O–Li–O 98°) and 2 H at 1.92 Å [LiO₂H₂, with angles of 98, 111 and 114°]", "Li3": "5 H (2 at 1.96 and 3 at 2.01 Å) and 1 O at 2.41 Å [LiH₅O octahedron]", "Li4": "3 H (1 at 1.87 and 2 at 2.13 Å) and 2 O at 2.00 Å (O–Li–O 90°) [LiH₃O₂ square pyramid]", "O": "8 Li (2 at 1.86, 4 at 2.00 and 2 at 2.41 Å)", "H1": "6 Li at 1.92 to 2.13 Å", "H2": "6 Li (1 at 1.87, 2 at 2.00 and 3 at 2.01 Å)"}, "shortest_distances_of_other_pairs_Å": {"Li–Li": 2.18}, "lowest_mixture_of_other_formulas": [{"formula": "LiH", "space_group": "Fm-3m", "share_of_atoms": 0.727, "formation_energy_eV_per_atom": -0.468, "structure_is_from": "the Materials Project"}, {"formula": "Li2O", "space_group": "Fm-3m", "share_of_atoms": 0.273, "formation_energy_eV_per_atom": -1.982, "structure_is_from": "the Materials Project"}], "energy_above_that_mixture_meV_per_atom": 55}, "notes_on_the_results": {"notes": ["Through its 0 to 2 O and 2 to 6 H, each Li shares edges with 6 to 12 Li, and corners with 6 to 12 Li (Li–H/O–Li 98 to 178°).", "The relaxed crystal is itself among the listed phases, one from Alexandria.", "No moments survive from a start with parallel spins.", "The band gap is indirect, from Γ to the zone-boundary point k = (0, 1, 0). The least direct gap lies at a point near k = (0, 0.8, 0). Here k is in the reciprocal axes of the conventional cell."]}, "run_times": {"relaxation_and_ground_state": ["The learned potential PET-MAD, first guess at the structure, which DFT may not use (22 atoms): 15 s on 4 vCPUs (AMD EPYC).", "r²SCAN single point, 2 runs (22 atoms): 11 s (54 k-points, spin-polarised) and 12 s (216 k-points) on 4 vCPUs (Intel Xeon).", "r²SCAN relaxation (22 atoms, 54 k-points, 7 steps): 14 s on 4 vCPUs (Intel Xeon).", "r²SCAN single point with band energies (22 atoms, 54 k-points, bands at 86 k-points): 4 s on 16 vCPUs (Intel Xeon).", "r²SCAN single point with band energies (22 atoms, 54 k-points, bands at 46 k-points): 10 s on 4 vCPUs (Intel Xeon).", "Together these used 5.2 vCPU-minutes."]}}